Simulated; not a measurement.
{"material": "amorphous SiO₂/largely crystalline HfO₂ with an oxide layer of 75% Ta and 25% Lu", "family": "dipole layers between amorphous silica and largely crystalline hafnia", "design": {"dopant": "Lu", "codopant": "Ta", "share": 75}, "added_cations_1e14_per_cm2": {"Lu": 1.81, "Ta": 5.44}, "method": "Learned potentials made this structure. NEP89 quenched the two films, and PET-MAD relaxed them, and then, with every mass set to 25 u, melted the middle of the stack at 5000 K, held it at 3200 K for 4.5 ps, cooled it to 1400 K in 9 ps and then to 100 K, and relaxed it. r²SCAN at 500 eV (PAW, Γ point, dipole correction) then relaxed it for up to 12 steps, towards 0.12 eV/Å. Atoms tagged 0 stayed where the potentials put them, and those tagged 2 moved as one body. The undoped stacks' and crystalline oxides' values were calculated beforehand in the DFT code, with the same PAW files. A threshold shift is the vacuum step of a blank, which is the same stack with a layer of HfO₂, less this stack's.", "check_against_measurements": "This method missed its check: for six elements, differences between mean shifts were 0.32 V off, where 0.25 was allowed and predicting no change gives 0.44. That supports a large change's direction, and not its size. The other quantities are unchecked. No measured shift was compared for Lu.", "limits": "There is no silicon channel, gate metal or fixed charge, and the layer was put at the interface by hand. The potentials have no explicit long-range electrostatics. PET-MAD's energies favour large dipoles more than r²SCAN's do, so it probably exaggerates differences between layers. The slab's free faces can set its gap. The melt's height is fixed by an assumed volume for each oxide, which the added thickness mostly repeats.", "note": "This is one small glass. Its step scatters from glass to glass by 0.6 to 1.2 V, depending on the layer, so only the mean of many is a prediction. A state's shares are as the DFT code divides it among the atoms, and another division would give other shares.", "zero_of_the_shifts": "The blank only adds HfO₂ to HfO₂, which should shift nothing, yet its vacuum step lies 0.26 ± 0.05 V from that of the stack with no layer, for an unknown cause. So the zero of these shifts is unsure by about that much, and those from the blank were mostly more negative than the measured ones.", "threshold_shift_of_all_cells_V": {"mean": 0.035, "standard_error": 0.078, "cells": 127, "mean_from_the_stack_with_no_layer": 0.296}, "r2SCAN": {"vacuum_step_hafnia_less_silica_eV": -1.511, "slab_gap_eV": 3.784, "highest_filled_state_shares": {"O": 0.92, "Si": 0.03, "Hf": 0.0, "Lu": 0.04, "Ta": 0.0}, "lowest_empty_state_shares": {"O": 0.36, "Si": 0.01, "Hf": 0.07, "Lu": 0.0, "Ta": 0.56}, "threshold_shift_V": 0.737, "largest_force_left_eV_per_angstrom": 0.058, "dopants": {"Lu": {"effective_coordination_number": 5.02, "oxygen_bond_angstrom": 2.182, "share_of_its_oxygens_on_Si": 0.4, "share_of_its_oxygens_on_Hf": 0.5}, "Ta": {"effective_coordination_number": 4.76, "oxygen_bond_angstrom": 1.925, "share_of_its_oxygens_on_Si": 0.15, "share_of_its_oxygens_on_Hf": 0.65}}, "Si_O_Si_bridges": 44, "oxygens_on_one_Si": 8, "O_O_bonds": 0}, "structure_from_the_learned_potentials": {"cell_angstrom": [10.5, 10.5, 30.0], "elements": "O O O O O O Si O O O O Si O Si O O O O O O Si Si O O O Si O O Si Si O O Si O O O Si Si O O O Si O Si O Si O O O O O Si Si Si O O Si Si O Si O Si O Si O O O Si O O O Si O O O Hf O O O Hf Hf Hf O O O Hf Hf O O O O O O O O O O O Hf O O Hf O Hf O Hf O O Hf Hf O O Hf O O Hf Hf Hf O O O O O Hf Hf Hf O O O O O O Hf O O O Hf Hf O O Hf Hf O O O O Lu Ta Ta Ta O O O Ta O Ta Ta O O O O O O O O Lu O O O O", "tags": "10001101011011010100010001101011110100110100101110011000110110110010001012112222121121221212222111111221211221212112211222212111121221121112221211111111111111111111111111", "positions_angstrom": [[0.109, 3.35, 14.649], [0.661, 9.747, 8.462], [6.392, 0.08, 6.198], [7.056, 6.276, 8.087], [6.551, 1.902, 11.174], [6.631, 4.294, 10.039], [3.548, 4.322, 8.709], [1.864, 8.532, 10.069], [1.014, 5.761, 5.839], [4.011, 5.349, 9.866], [8.135, 8.546, 15.957], [2.032, 4.522, 6.138], [5.356, 6.496, 14.231], [6.035, 8.72, 10.021], [0.21, 8.219, 6.344], [9.032, 2.11, 9.771], [8.786, 9.761, 7.187], [3.619, 4.816, 14.194], [6.623, 9.384, 8.612], [3.448, 2.837, 9.356], [7.683, 5.137, 9.018], [3.478, 6.714, 10.552], [4.848, 4.446, 7.74], [6.923, 8.059, 6.262], [3.56, 4.6, 5.487], [0.768, 7.271, 9.6], [4.872, 3.564, 12.234], [0.083, 6.417, 8.251], [1.612, 10.088, 9.692], [8.781, 2.547, 8.212], [7.192, 7.7, 10.496], [2.255, 3.045, 12.929], [8.63, 7.1, 10.811], [3.56, 6.722, 12.184], [0.452, 0.403, 6.084], [10.254, 2.311, 12.221], [10.4, 6.648, 6.641], [6.131, 1.59, 6.765], [1.871, 6.259, 10.213], [8.758, 6.862, 12.379], [1.228, 3.154, 5.689], [0.666, 3.348, 13.121], [7.602, 1.926, 7.324], [0.953, 1.858, 6.65], [9.95, 7.9, 10.309], [5.069, 4.354, 6.133], [8.761, 5.695, 10.061], [4.589, 7.886, 10.047], [7.494, 3.945, 12.576], [2.431, 1.623, 7.26], [10.278, 2.245, 7.705], [9.806, 1.326, 10.986], [7.057, 0.507, 11.826], [3.51, 1.493, 8.452], [5.62, 2.829, 5.813], [5.017, 1.381, 7.918], [3.809, 6.413, 13.738], [6.403, 3.492, 11.499], [8.871, 6.285, 6.154], [3.8, 3.316, 13.454], [0.726, 0.575, 10.618], [7.275, 6.494, 6.496], [2.909, 7.397, 14.715], [9.945, 6.172, 13.216], [2.263, 4.556, 7.75], [8.531, 4.134, 8.08], [6.067, 9.897, 11.13], [10.399, 9.663, 7.017], [6.222, 5.468, 5.741], [3.064, 0.186, 9.261], [10.387, 9.864, 14.401], [7.186, 9.444, 7.077], [9.003, 9.443, 19.882], [4.057, 10.476, 24.501], [5.095, 7.398, 18.437], [9.095, 7.296, 19.934], [9.294, 2.829, 22.5], [7.554, 8.036, 24.456], [7.56, 10.478, 24.504], [5.805, 4.077, 24.084], [5.876, 2.869, 20.337], [7.556, 1.418, 22.979], [0.36, 1.565, 20.846], [10.199, 6.72, 18.248], [4.055, 2.783, 24.451], [6.642, 8.882, 17.255], [4.06, 6.663, 22.978], [9.307, 0.299, 22.69], [0.215, 7.494, 15.962], [4.054, 5.226, 24.509], [2.502, 6.748, 18.625], [2.3, 2.823, 22.498], [0.56, 5.222, 24.513], [9.302, 8.077, 22.498], [5.809, 0.3, 22.686], [7.65, 2.118, 20.762], [9.056, 4.458, 16.68], [0.918, 4.013, 17.768], [2.194, 2.662, 20.391], [9.696, 2.064, 18.609], [0.748, 4.028, 20.665], [5.809, 9.328, 24.076], [5.802, 2.826, 22.496], [4.364, 5.408, 18.652], [7.555, 5.227, 24.513], [9.381, 3.215, 20.371], [6.451, 3.572, 15.263], [0.55, 2.78, 24.454], [9.304, 4.077, 24.088], [5.685, 8.056, 20.332], [5.808, 5.547, 22.694], [4.104, 1.746, 20.792], [7.557, 6.666, 22.984], [4.096, 6.794, 20.802], [4.957, 8.642, 16.174], [2.31, 9.325, 24.076], [0.56, 6.66, 22.981], [4.331, 0.309, 19.167], [3.004, 4.255, 19.552], [2.316, 8.072, 22.492], [7.549, 2.784, 24.456], [4.064, 8.033, 24.449], [9.308, 5.55, 22.701], [2.465, 8.118, 20.289], [4.056, 1.414, 22.976], [0.953, 5.415, 19.148], [9.15, 5.071, 19.826], [4.895, 3.949, 17.173], [0.672, 6.904, 20.725], [0.565, 8.031, 24.448], [7.872, 7.587, 18.324], [2.308, 5.545, 22.691], [9.308, 9.329, 24.081], [4.076, 9.404, 20.667], [7.364, 7.009, 20.884], [0.558, 10.472, 24.507], [8.915, 6.661, 16.635], [5.406, 2.013, 16.367], [5.867, 4.68, 19.725], [2.305, 0.297, 22.687], [0.556, 1.412, 22.981], [2.306, 4.076, 24.084], [2.299, 9.361, 15.927], [5.809, 8.075, 22.492], [5.585, 1.868, 18.641], [8.665, 0.267, 11.446], [8.402, 3.766, 14.411], [3.468, 7.912, 16.852], [2.021, 0.393, 17.129], [10.148, 2.938, 16.764], [6.868, 6.092, 16.451], [7.061, 0.456, 13.428], [0.151, 4.832, 12.609], [0.987, 8.442, 14.674], [3.042, 9.219, 18.336], [5.52, 5.185, 15.682], [10.345, 0.111, 19.513], [6.067, 9.7, 19.097], [3.948, 6.061, 16.642], [4.26, 2.313, 14.651], [3.924, 0.785, 17.06], [0.324, 10.148, 17.754], [6.628, 0.334, 16.455], [0.639, 7.282, 13.225], [8.821, 1.923, 15.769], [8.343, 10.499, 14.971], [2.258, 1.205, 18.949], [1.138, 9.6, 20.332], [1.244, 1.77, 16.279], [9.178, 5.845, 14.606]]}, "structure_after_r2SCAN": {"cell_angstrom": [10.5, 10.5, 30.0], "elements": "O O O O O O Si O O O O Si O Si O O O O O O Si Si O O O Si O O Si Si O O Si O O O Si Si O O O Si O Si O Si O O O O O Si Si Si O O Si Si O Si O Si O Si O O O Si O O O Si O O O Hf O O O Hf Hf Hf O O O Hf Hf O O O O O O O O O O O Hf O O Hf O Hf O Hf O O Hf Hf O O Hf O O Hf Hf Hf O O O O O Hf Hf Hf O O O O O O Hf O O O Hf Hf O O Hf Hf O O O O Lu Ta Ta Ta O O O Ta O Ta Ta O O O O O O O O Lu O O O O", "tags": "10001101011011010100010001101011110100110100101110011000110110110010001012112222121121221212222111111221211221212112211222212111121221121112221211111111111111111111111111", "positions_angstrom": [[0.304, 3.526, 14.518], [0.661, 9.747, 8.462], [6.392, 0.08, 6.198], [7.056, 6.276, 8.087], [6.518, 1.906, 11.035], [6.591, 4.3, 9.944], [3.548, 4.322, 8.709], [1.806, 8.576, 10.145], [1.014, 5.761, 5.839], [4.008, 5.362, 9.848], [8.246, 8.58, 15.68], [2.032, 4.522, 6.138], [5.431, 6.447, 13.98], [6.001, 8.726, 9.99], [0.21, 8.219, 6.344], [9.026, 2.137, 9.775], [8.786, 9.761, 7.187], [3.588, 4.837, 14.014], [6.623, 9.384, 8.612], [3.448, 2.837, 9.356], [7.683, 5.137, 9.018], [3.467, 6.755, 10.456], [4.848, 4.446, 7.74], [6.923, 8.059, 6.262], [3.56, 4.6, 5.487], [0.738, 7.315, 9.572], [4.878, 3.607, 12.084], [0.083, 6.417, 8.251], [1.601, 10.115, 9.696], [8.781, 2.547, 8.212], [7.131, 7.694, 10.505], [2.298, 3.031, 12.719], [8.593, 7.137, 10.767], [3.563, 6.806, 12.071], [0.452, 0.403, 6.084], [10.205, 2.313, 12.246], [10.4, 6.648, 6.641], [6.131, 1.59, 6.765], [1.872, 6.301, 10.111], [8.818, 6.944, 12.326], [1.228, 3.154, 5.689], [0.739, 3.395, 12.966], [7.602, 1.926, 7.324], [0.953, 1.858, 6.65], [9.885, 7.945, 10.208], [5.069, 4.354, 6.133], [8.736, 5.703, 10.077], [4.548, 7.928, 9.922], [7.51, 3.956, 12.41], [2.431, 1.623, 7.26], [10.278, 2.245, 7.705], [9.78, 1.337, 10.978], [7.009, 0.542, 11.747], [3.51, 1.493, 8.452], [5.62, 2.829, 5.813], [5.017, 1.381, 7.918], [3.857, 6.41, 13.584], [6.388, 3.495, 11.376], [8.871, 6.285, 6.154], [3.819, 3.345, 13.297], [0.712, 0.62, 10.605], [7.275, 6.494, 6.496], [3.006, 7.414, 14.577], [10.046, 6.194, 13.053], [2.263, 4.556, 7.75], [8.531, 4.134, 8.08], [6.025, 9.901, 11.105], [10.399, 9.663, 7.017], [6.222, 5.468, 5.741], [3.064, 0.186, 9.261], [10.506, 9.913, 14.074], [7.186, 9.444, 7.077], [9.196, 9.524, 19.613], [4.244, 10.582, 24.224], [5.269, 7.477, 18.181], [9.274, 7.371, 19.658], [9.48, 2.936, 22.222], [7.74, 8.142, 24.178], [7.746, 10.585, 24.227], [5.991, 4.183, 23.806], [6.057, 2.934, 20.056], [7.743, 1.525, 22.702], [0.548, 1.658, 20.586], [10.363, 6.772, 17.974], [4.242, 2.889, 24.174], [6.78, 8.934, 16.993], [4.246, 6.769, 22.701], [9.493, 0.405, 22.413], [0.286, 7.625, 15.702], [4.241, 5.332, 24.232], [2.681, 6.828, 18.338], [2.486, 2.929, 22.221], [0.746, 5.329, 24.236], [9.488, 8.183, 22.221], [5.995, 0.406, 22.409], [7.832, 2.198, 20.488], [9.149, 4.491, 16.516], [1.127, 4.145, 17.428], [2.383, 2.74, 20.112], [9.905, 2.165, 18.354], [0.928, 4.099, 20.349], [5.996, 9.434, 23.799], [5.989, 2.933, 22.218], [4.546, 5.484, 18.401], [7.741, 5.334, 24.236], [9.557, 3.312, 20.102], [6.625, 3.584, 15.072], [0.736, 2.887, 24.177], [9.49, 4.184, 23.811], [5.869, 8.138, 20.057], [5.995, 5.654, 22.417], [4.289, 1.824, 20.523], [7.743, 6.772, 22.706], [4.274, 6.871, 20.523], [5.085, 8.711, 15.915], [2.497, 9.431, 23.799], [0.747, 6.766, 22.704], [4.497, 0.372, 18.906], [3.183, 4.33, 19.278], [2.502, 8.178, 22.214], [7.736, 2.891, 24.179], [4.25, 8.14, 24.172], [9.495, 5.657, 22.424], [2.638, 8.207, 20.01], [4.243, 1.52, 22.699], [1.144, 5.492, 18.852], [9.313, 5.162, 19.578], [5.029, 3.987, 16.936], [0.861, 6.992, 20.445], [0.752, 8.137, 24.171], [8.039, 7.666, 18.074], [2.495, 5.651, 22.414], [9.494, 9.436, 23.804], [4.253, 9.478, 20.401], [7.55, 7.107, 20.62], [0.744, 10.578, 24.23], [9.048, 6.704, 16.398], [5.574, 2.052, 16.148], [6.057, 4.736, 19.443], [2.491, 0.403, 22.41], [0.742, 1.519, 22.704], [2.492, 4.183, 23.807], [2.42, 9.431, 15.665], [5.996, 8.182, 22.214], [5.765, 1.924, 18.37], [8.632, 0.273, 11.418], [8.544, 3.731, 14.161], [3.603, 7.966, 16.592], [2.188, 0.466, 16.856], [10.318, 3.041, 16.521], [6.99, 6.158, 16.227], [7.008, 0.584, 13.346], [0.162, 4.831, 12.384], [1.11, 8.513, 14.41], [3.185, 9.288, 18.076], [5.68, 5.206, 15.458], [10.529, 0.2, 19.257], [6.237, 9.774, 18.836], [4.143, 6.113, 16.405], [4.335, 2.369, 14.478], [4.105, 0.813, 16.811], [0.501, 10.223, 17.507], [6.822, 0.38, 16.246], [0.774, 7.252, 13.032], [9.046, 1.951, 15.497], [8.473, 10.539, 14.724], [2.434, 1.292, 18.68], [1.328, 9.698, 20.081], [1.423, 1.839, 16.014], [9.31, 5.829, 14.444]]}, "run_times": ["melt and quench of 2 cells with the learned potential PET-MAD, 64 runs (170 atoms): 3,289 to 6,056 s each on 4 vCPUs (AMD EPYC, Intel Xeon).", "r²SCAN relaxation, 127 runs (170 atoms): 133 to 1,243 s each on 16 vCPUs (AMD EPYC, Intel Xeon).", "HSE06 single point, 4 runs (170 atoms): 658 to 1,104 s each on 16 vCPUs (AMD EPYC, Intel Xeon)."]}